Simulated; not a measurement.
{"formula": "Hf3B4", "space_group": "Immm", "property": "electron–phonon coupling and superconductivity", "method": {"name": "Harmonic phonons and their coupling to the electrons by linear response in r²SCAN, without spin–orbit coupling, and then the isotropic Eliashberg equations, with an assumed μ* of 0.13, the conventional value (arXiv:cond-mat/9604124), which we take at the phonons' root mean square energy", "program": "dft", "known_error": "In our tests on 39 superconductors it gave 0.3 to 5.5 times the measured transition temperature, and typically 1.3 times, on 20 its λ was typically 1.5 times the value inferred from experiment, and a few metals that hardly superconduct, or don't, got transitions of up to 12 K."}, "notes": ["The mesh of phonons stands for a supercell 14 Å wide. The electrons' smearing of 0.4 eV, with which the phonons were calculated, can hide a weak charge-density wave. For the sums over the Fermi surface, the phonons and their coupling were interpolated onto a much denser mesh.", "A transition temperature of zero means that none was found down to 0.1 K."], "caution": "Some of these results are doubtful; see the notes after them.", "structure": {"cell": {"a": 3.18, "b": 3.493, "c": 14.617}, "sites": [["Hf", "2a", 0, 0, 0], ["Hf", "4j", 0.5, 0, 0.1834], ["B", "4i", 0, 0, 0.4373], ["B", "4j", 0.5, 0, 0.3721]], "relaxed_in": "r²SCAN", "starting_structure": "a calculated one, made by putting other elements into a structure from the Materials Project or the Crystallography Open Database and relaxing it with the learned potential PET-OMat"}, "values": {"electron_phonon_coupling_lambda": 0.25, "lambda_by_the_element_that_moves": {"Hf": 0.16, "B": 0.1}, "three_lowest_branches_share_of_lambda_percent": 21, "most_strongly_coupled_share_of_the_zone_that_gives_half_of_lambda_percent": 33, "superconducting_temperature_K": 0.0, "superconducting_temperature_at_other_mu_star_K": {"0.10": 0, "0.16": 0}, "superconducting_temperature_anisotropic_K": 0.0, "sommerfeld_coefficient_with_phonon_enhancement_mJ_per_K2_per_mol_of_formula_units": 4.8, "states_of_both_spins_at_fermi_level_per_eV_per_atom": 0.23, "plasma_energy_eV": 4.4, "root_mean_square_fermi_speed_1e6_m_per_s": 0.61, "coupling_weighted_logarithmic_mean_phonon_energy_meV": 31, "coupling_weighted_root_mean_square_phonon_energy_meV": 46, "lambda_times_mean_square_phonon_energy_meV2": 530, "phonon_energy_below_which_half_of_lambda_lies_meV": 21, "highest_phonon_energy_meV": 91}, "ground_state": {"method": "r²SCAN", "program": "dft", "energy_above_hull_meV_per_atom": 9, "magnetic_order": "none"}, "notes_on_the_results": {"notes": ["With an eighth of the points on the mesh for the Fermi surface, λ comes out within 1%. The full mesh's density of states is within 3% of the converged one. The phonons' own mesh wasn't refined. The phonons were calculated directly at none of the wavevectors that would double the primitive cell, so an instability there could be missed."]}, "run_times": {"this_property": ["r²SCAN single point, 2 runs (7 atoms): 6 s (147 k-points) and 30 s (1,152 k-points) on 4 vCPUs (Intel Xeon).", "r²SCAN relaxation (7 atoms, 512 k-points, 5 steps): 13 s on 4 vCPUs (Intel Xeon Platinum 8375C).", "r²SCAN DFPT electron–phonon coupling with its ground state, Boltzmann resistivity and Eliashberg equations (7 atoms, 200 k-points, 25-point q-mesh, 5,400-point fine k- and q-mesh): 22 min on 60 vCPUs (Intel Xeon).", "Together these used 22 vCPU-hours."]}}